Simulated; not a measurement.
{"formula": "Ta6MoMn5", "space_group": "Cmmm", "property": "relaxed structure and formation energy", "method": {"name": "r²SCAN", "program": "dft", "known_error": "On alloys and other crystals with few anions or none in our tests, it missed measured formation enthalpies by 0.05 eV per atom and volumes by 1.5% on average. Its competing phases and elements may have used any of our builds. Put on one zero, their energies agreed within 0.13 meV per atom in nine of ten, but about one magnetic run in fifty ended in another state."}, "notes": ["A learned potential took the relaxation's first steps, and DFT finished it. No distortion of lower symmetry was looked for, except any that an order of spins or orbitals brings, so the crystal may be unstable against one.", "The values with spin–orbit coupling rest on a further run, with no atom moved. All the others leave it out.", "The hull is built from a list of measured and predicted phases of these elements, in the same method. Most of those were relaxed by a learned potential and then loosely by DFT, which in a few left the potential's cell as it was.", "In our tests the cohesive energies of 22 transition metals missed by 0.4 eV per atom on average, and a compound carries its elements' errors in proportion.", "The states at the Fermi level are averaged over about 0.1 eV.", "A label such as Ta1 counts that element's sites, in the structure's order.", "The formation energy is relative to bcc Ta, bcc Mo and antiferromagnetic δ-Mn (lower in r²SCAN than its usual form).", "Our list of phases has no other structure of this formula, so none was compared."], "structure": {"cell": {"a": 4.349, "b": 13.057, "c": 6.154}, "sites": [["Ta", "4k", 0, 0, 0.2549], ["Ta", "8n", 0, 0.3311, 0.2516], ["Mo", "2b", 0.5, 0, 0], ["Mn", "2c", 0.5, 0, 0.5], ["Mn", "4i", 0, 0.1689, 0], ["Mn", "4j", 0, 0.1673, 0.5]], "relaxed_in": "r²SCAN", "before_relaxation": {"source": "a calculated one from the Alexandria database", "space_group": "Cmmm", "cell": {"a": 4.379, "b": 13.136, "c": 6.186}, "sites": [["Ta", "4k", 0, 0, 0.2549], ["Ta", "8n", 0, 0.3311, 0.2517], ["Mo", "2b", 0.5, 0, 0], ["Mn", "2c", 0.5, 0, 0.5], ["Mn", "4i", 0, 0.1684, 0], ["Mn", "4j", 0, 0.1674, 0.5]]}}, "values": {"formation_energy_eV_per_atom": -0.107, "energy_above_hull_meV_per_atom": 36, "cohesive_energy_eV_per_atom": 5.9, "band_gap_eV": 0.0, "states_at_fermi_level_per_eV_per_atom": 0.45, "unenhanced_sommerfeld_coefficient_mJ_per_K2_per_mol_of_atoms": 1.07, "density_g_per_cm3": 13.84, "volume_Å3_per_atom": 14.56, "magnetic_order": "none", "formation_energy_with_spin_orbit_eV_per_atom": -0.115, "band_gap_with_spin_orbit_eV": 0.0, "states_at_fermi_level_with_spin_orbit_per_eV_per_atom": 0.39, "dimensions_of_bonding": 3, "is_polar": false, "nearest_neighbours_Å": {"Ta–Mn": 2.62, "Ta–Mo": 2.68}, "neighbours": {"Ta1": "6 Mn (4 at 2.65 and 2 at 2.71 Å), 2 Mo at 2.68 Å and 6 Ta (1 at 3.02, 4 at 3.10 and 1 at 3.14 Å)", "Ta2": "7 Mn at 2.62 to 2.68 Å, 1 Mo at 2.69 Å and 6 Ta (2 at 3.04, 1 at 3.06 and 3 at 3.10 Å)", "Mo": "8 Ta (4 at 2.68 and 4 at 2.69 Å) and 6 Mn (2 at 3.08 and 4 at 3.10 Å)", "Mn1": "8 Ta (4 at 2.65 and 4 at 2.68 Å), 2 Mo at 3.08 Å and 4 Mn at 3.08 Å", "Mn2": "8 Ta (2 at 2.62, 4 at 2.67 and 2 at 2.71 Å), 4 Mn (2 at 3.04 and 2 at 3.08 Å) and 2 Mo at 3.10 Å", "Mn3": "8 Ta (2 at 2.63, 2 at 2.65 and 4 at 2.66 Å) and 6 Mn (2 at 3.07 and 4 at 3.08 Å)"}, "lowest_mixture_of_other_formulas": [{"formula": "TaMn", "space_group": "Pm-3m", "share_of_atoms": 0.833, "formation_energy_eV_per_atom": -0.131, "structure_is_by_analogy": true}, {"formula": "TaMo", "space_group": "Pm-3m", "share_of_atoms": 0.167, "formation_energy_eV_per_atom": -0.199, "structure_is_from": "OQMD"}], "energy_above_that_mixture_meV_per_atom": 36}, "notes_on_the_results": {"notes": ["No lower state came from starting with parallel or opposed spins."]}, "run_times": {"relaxation_and_ground_state": ["The learned potential PET-OMat, first guess at the structure, which DFT may not use (12 atoms): 12 s on 4 vCPUs (AMD EPYC).", "r²SCAN single point, 17 runs (12 atoms): from 13 s (192 k-points, light settings) to 58 s (192 k-points, spin-polarised, light settings) on 4 vCPUs (AMD EPYC), summing to 9.2 min.", "r²SCAN single point, 11 runs (spin-polarised): from 19 s to 43 s (both of those: 24 atoms, 96 k-points, light settings) on 16 vCPUs, summing to 4.9 min.", "r²SCAN relaxation, 4 runs (12 atoms): from 13 s (216 k-points, 4 steps) to 35 s (192 k-points, spin-polarised, 7 steps) on 16 vCPUs, summing to 94 s.", "r²SCAN single point (12 atoms, 160 k-points, spin-polarised, light settings): 73 s on 4 vCPUs (AMD EPYC).", "r²SCAN single point with band energies (12 atoms, 270 k-points, bands at 238 k-points): 14 s on 16 vCPUs (AMD EPYC).", "r²SCAN single point with density of states (12 atoms, 144 k-points, 1,152-point k-mesh for the density of states): 13 s on 16 vCPUs (AMD EPYC).", "r²SCAN+SOC single point with density of states (12 atoms, 144 k-points, 1,152-point k-mesh for the density of states): 40 s on 16 vCPUs (AMD EPYC).", "Together these used 2.7 vCPU-hours."]}}